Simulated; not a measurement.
{"formula": "TiCrB4", "space_group": "P6/mmm", "property": "Bader charges", "method": {"name": "r²SCAN, with Bader's analysis of the density", "program": "our DFT code", "known_error": "In our tests on over 100 crystals, our DFT code's and VASP's mean charges of an element differed by 0.01 e in the median, and by about 0.3 e at most, in perchlorates, where our DFT code's match a calculation with all the electrons."}, "notes": ["A Bader charge is not an oxidation state: in a salt it's usually smaller, and in an alloy it also counts how the atoms share the space.", "Our own script averages the atoms' charges, and gives any maximum of the density on a bond between two like atoms of a non-metal or metalloid to those atoms.", "Electrons between the atoms, as in an electride, count as an atom's unless the density has a maximum there.", "The remaining notes are on the crystal's structure and ground state.", "r²SCAN puts the magnetic metals Cr, Fe and Co too low in energy beside many of their compounds, so one that has been made can seem unstable, most of all where that element is among its competing phases.", "r²SCAN can give a metal moments that are too large, or that the real one lacks, and can choose the wrong order."], "structure": {"cell": {"a": 3.019, "c": 6.207}, "sites": [["Ti", "1a", 0, 0, 0], ["Cr", "1b", 0, 0, 0.5], ["B", "4h", "1/3", "2/3", 0.2587]], "relaxed_in": "r²SCAN", "starting_structure": "a calculated one from the Materials Project"}, "values": {"mean_charges_e": {"Ti": 1.54, "Cr": 1.12, "B": -0.67}, "mean_basin_volumes_Å3": {"Ti": 8.2, "Cr": 8.3, "B": 8.1}}, "ground_state": {"method": "r²SCAN", "program": "our DFT code", "energy_above_hull_meV_per_atom": 14, "magnetic_order": "ferromagnetic"}, "run_times": {"this_property": ["Our DFT code, r²SCAN single point with Bader charges (6 atoms, 2,048 k-points, spin-polarised): 25 s on 4 vCPUs (AMD EPYC)."]}}